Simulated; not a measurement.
{"formula": "Sc3Ni2Au", "space_group": "P4/mmm", "property": "orbital make-up of the electronic states", "method": {"name": "r²SCAN, with Löwdin's projections of the states", "program": "our DFT code", "known_error": "In our tests on 61 crystals, our DFT code and VASP agreed within 0.05 eV on a centre and 1 point on a share nine times in ten, but another choice of orbitals often changes a share by 10 to 60% of itself, and typically moves a centre by 0.1 eV, or by 0.3 for an early metal's d and 0.7 for a metal's p."}, "notes": ["Our DFT code projects the states on free atoms' orbitals, made orthogonal by Löwdin's method, and our own script averages over energy, so counts and shares are approximate.", "A shell's centre is the mean energy of the middle 80% of its filled states, over all its element's atoms, and its marks are the means around their 10% and 90% points. Its count includes its share of the bonds, so a formally empty shell has one too.", "Energies are from the Fermi level, and states are counted down to −12 eV, or −17 for Sc 3d. A shell may have gaps between its marks, so its centre is a mean and needn't be a level. Weight in a distant band can pull a mark far out, and the centre too.", "Densities of states are of both spins, and are converged to about 5%, except beside narrow peaks and in dips. Those at the Fermi level are averaged over about 0.1 eV, so beside a steep edge they take in its tail.", "The rest of the states lies in shells that aren't named, such as most elements' outer s, or in no orbital, as between the atoms. Most metals' empty p shells aren't projected on, so their neighbours' counts and shares take in part of that weight.", "The d shell of Sc is wide enough to take in part of the neighbours' states, so its weight in the filled states and at the Fermi level can be too high.", "These states are calculated without spin–orbit coupling, which would split Au 5d."], "values": {"filled_shells": {"Sc 3d": {"electrons_per_atom": 1.9, "centre_eV": -2.17, "lower_mark_eV": -4.7, "upper_mark_eV": -0.3}, "Ni 3d": {"electrons_per_atom": 8.9, "centre_eV": -2.08, "lower_mark_eV": -2.8, "upper_mark_eV": -1.2}, "Au 5d": {"electrons_per_atom": 9.6, "centre_eV": -5.29, "lower_mark_eV": -6.0, "upper_mark_eV": -4.0}}, "states_at_the_fermi_level_per_eV_per_atom": 0.69, "mean_states_per_eV_per_atom_in_ranges_from_the_fermi_level": {"−1.5 to 0 eV": 0.6, "−0.3 to 0 eV": 0.66, "0 to 0.3 eV": 0.66, "0 to 1.5 eV": 0.97}, "shares_at_the_fermi_level_percent": {"Sc 3d": 46, "Ni 3d": 24, "Au 5d": 2, "the rest": 28}, "states_at_the_fermi_level_per_eV_per_atom_of_its_element": {"Sc 3d": 0.63, "Ni 3d": 0.49, "Au 5d": 0.09}}, "structure": {"cell": {"a": 3.2, "c": 9.874}, "sites": [["Sc", "1a", 0, 0, 0], ["Sc", "2g", 0, 0, 0.3136], ["Ni", "2h", 0.5, 0.5, 0.1581], ["Au", "1d", 0.5, 0.5, 0.5]], "relaxed_in": "r²SCAN", "starting_structure": "a calculated one from the Alexandria database"}, "ground_state": {"method": "r²SCAN", "program": "our DFT code", "energy_above_hull_meV_per_atom": 15, "magnetic_order": "none"}, "notes_on_the_results": {"notes": ["Within 1.5 eV of the Fermi level the density of states, per eV and atom and averaged over about 0.1 eV, is highest (1.72) at +1.05 eV. It stays above half of that from +0.63 to +1.28 eV. Within 1.5 eV of the Fermi level it is lowest (0.35) at −1.00 eV."]}, "run_times": {"this_property": ["Our DFT code, r²SCAN single point with density of states (6 atoms, 484 k-points, 2,800-point k-mesh for the density of states): 31 s on 4 vCPUs (AMD EPYC)."]}}